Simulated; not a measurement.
{"formula": "Zn0.375Cd0.625Te", "space_group": "P6_3mc", "property": "random alloy", "of": {"alloy": "Zn1-xCdxTe", "x": 0.625}, "method": {"name": "r²SCAN+rVV10 on a special quasirandom cell of 80 atoms, at 0 K and without the entropy of mixing; the gap is HSE06's without spin–orbit coupling, self-consistent on one k-point, plus what a dense mesh adds in the end members, and with degenerate band edges averaged", "program": "The DFT code, and icet 4.0 for the arrangement", "known_error": "In our tests on 14 alloys of tetrahedral semiconductors, the gap (with spin–orbit coupling, where that was calculated) was on average 0.2 eV narrower than the measured one (mostly at low temperature); outside the nitrides the bowing was on average 0.1 eV off, and usually too small; and six alloys' interaction parameters lay on average 0.03 eV from those fitted to phase diagrams, usually above."}, "notes": ["The gap with spin–orbit coupling is HSE06's, less the 0.27 eV that the coupling takes from the end members' gaps in r²SCAN+rVV10, in proportion.", "The distances are means over each shared site's 4 nearest atoms.", "The formation energy is relative to hcp Zn, hcp Cd and trigonal Te."], "structure": {"cell": {"a": 4.48, "c": 7.371}, "sites": [[{"Zn": 0.375, "Cd": 0.625}, "2b", "1/3", "2/3", 0], ["Te", "2b", "1/3", "2/3", 0.3736]], "relaxed_in": "r²SCAN+rVV10", "starting_structure": "one between the relaxed ZnTe and CdTe, both begun in the structure of ZnTe, which is a measured one from the Crystallography Open Database"}, "values": {"band_gap_eV": 1.81, "band_gap_with_spin_orbit_eV": 1.54, "gap_type": "direct", "valence_top_at": "Γ", "conduction_bottom_at": "Γ", "bowing_at_this_x_eV": 0.33, "end_members_gaps_in_this_structure_eV": {"ZnTe": 2.35, "CdTe": 1.61}, "mixing_energy_meV_per_atom": 9.4, "interaction_parameter_eV_per_shared_site": 0.081, "formation_energy_eV_per_atom": -0.51, "density_g_per_cm3": 5.76, "volume_Å3_per_atom": 32.03, "volume_above_vegards_law_percent": -0.2, "mean_nearest_neighbour_distances_Å": {"Zn–Te": 2.66, "Cd–Te": 2.81}}, "ground_state": {"method": "r²SCAN+rVV10", "program": "dft", "energy_above_hull_meV_per_atom": 13}, "notes_on_the_results": {"notes": ["Among measured and predicted phases the hull is of CdTe (F-43m) and ZnTe (F-43m), and lies 4 meV per atom below the end members in this structure, from which the mixing energy is taken.", "The structure is the supercell's average, in ZnTe's symmetry, and the atoms lie up to 0.24 Å from its sites. A learned potential took the relaxation's first steps, and DFT finished it."]}, "run_times": {"this_property": ["r²SCAN+rVV10 single point, 3 runs (4 atoms): from 4 s (108 k-points, spin-polarised) to 5 s (75 k-points) on 4 vCPUs (AMD EPYC), summing to 14 s.", "r²SCAN+rVV10 relaxation (4 atoms, 108 k-points, 5 steps): 7 s on 4 vCPUs (AMD EPYC 9R45).", "r²SCAN+rVV10 single point with band energies, 2 runs (4 atoms, 108 k-points): 5 s (bands at 3 k-points) and 8 s (bands at 64 k-points) on 4 vCPUs (AMD EPYC).", "r²SCAN+rVV10+SOC single point with band energies (4 atoms, 75 k-points, bands at 8 k-points): 9 s on 4 vCPUs (AMD EPYC).", "r²SCAN+rVV10+SOC single point with band energies (4 atoms, 75 k-points, with a search for the band edges over many further k-points): 5 s on 16 vCPUs (AMD EPYC).", "The learned potential PET-MAD, first guess at the structure, which DFT may not use (4 atoms): 17 s on 4 vCPUs (AMD EPYC).", "r²SCAN+rVV10 single point, 4 runs (4 atoms): from 8 s (75 k-points, spin-polarised) to 16 s (160 k-points) on 4 vCPUs (AMD EPYC), summing to 45 s.", "r²SCAN+rVV10 relaxation (4 atoms, 75 k-points, 5 steps): 10 s on 4 vCPUs (AMD EPYC).", "r²SCAN+rVV10 relaxation (80 atoms, 2×2×2 k-mesh, 4 steps): 2.4 min on 16 vCPUs (AMD EPYC).", "r²SCAN+rVV10 single point with band energies, 4 runs (4 atoms): from 6 s (75 k-points, bands at 3 k-points) to 10 s (75 k-points, bands at 60 k-points) on 4 vCPUs (AMD EPYC), summing to 30 s.", "r²SCAN+rVV10 single point with band energies (80 atoms, 1 k-point, bands at 1 k-point): 32 s on 16 vCPUs (AMD EPYC).", "The learned potential PET-MAD, relaxations of the shaken end members, with the choice of their supercell (80 atoms): 55 s on 4 vCPUs (AMD EPYC).", "HSE06 single point with band energies, 4 runs (4 atoms, bands at 3 k-points): from 11 s (108 k-points) to 21 s (144 k-points) on 16 vCPUs (AMD EPYC), summing to 63 s.", "icet and the learned potential PET-MAD, search for a special quasirandom structure, and its relaxation to start DFT from (80 atoms): 42 s on 4 vCPUs (AMD EPYC).", "r²SCAN+rVV10+SOC single point with band energies, 2 runs (4 atoms, 20 k-points, bands at 3 k-points): 12 to 17 s each on 4 vCPUs (AMD EPYC).", "HSE06 single point with unfolded bands (80 atoms, 1 k-point, bands at 1 k-point): 29 min on 32 vCPUs (Intel Xeon).", "Together these used 17 vCPU-hours.", "Of these, the runs added for a random alloy's supercell (methods run: r²SCAN+rVV10, a learned potential, HSE06, r²SCAN+rVV10+SOC) used 17 vCPU-hours.", "A calculation may also rest on runs that weren't added for it.", "Its runs, timed or not, include those on its pure end members."]}}